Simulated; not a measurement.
{"formula": "LaIr3", "space_group": "R-3m", "property": "relaxed structure and ground state", "method": {"name": "LDA", "program": "dft", "in_general": "The crystal is relaxed with density functional theory in a plane-wave PAW code, using LDA, the local density approximation, with spin. DFT starts from a learned potential's guess (PET-MAD or PET-OMat) where that lies near the starting structure, and from the starting structure too where the guess goes far. A few collinear magnetic orders are tried wherever a moment survives, and the relaxation keeps the starting symmetry unless such an order lowers it. All this is at 0 K, for perfectly ordered crystals, without zero-point energy, spin–orbit coupling, a Hubbard U or long-range dispersion forces.", "caveats": ["Its PAW files were made for PBE, and in tests two programs' LDA formation energies typically differed by 0.01 eV per atom, and by 0.02 in oxides."]}, "values": {"volume_Å3_per_atom": 17.8, "density_g_per_cm3": 16.68, "formation_energy_eV_per_atom": -0.489, "band_gap_eV": 0.0, "magnetic_order": "none"}, "structure": {"cell": {"a": 5.312, "c": 26.225}, "sites": [["La", "3a", 0, 0, 0], ["La", "6c", 0, 0, 0.14], ["Ir", "3b", 0, 0, 0.5], ["Ir", "6c", 0, 0, 0.3318], ["Ir", "18h", 0.1647, 0.8353, 0.4136]], "relaxed_in": "LDA", "starting_structure": "a calculated one from the Materials Project", "before_relaxation": {"space_group": "R-3m", "cell": {"a": 5.393, "c": 26.583}, "sites": [["La", "3a", 0, 0, 0], ["La", "6c", 0, 0, 0.1396], ["Ir", "3b", 0, 0, 0.5], ["Ir", "6c", 0, 0, 0.3313], ["Ir", "18h", 0.1641, 0.8359, 0.4134]]}}, "notes_on_the_results": {"notes": ["Relaxed LaIr₃: space group R-3m, 12 atoms in the primitive cell, 17.80 Å³ per atom, 16.68 g/cm³", "Neighbours: La1 has 18 Ir (6 at 3.07 and 12 at 3.39 Å) and 2 La at 3.67 Å. La2 has 12 Ir (6 at 3.08, 3 at 3.15 and 3 at 3.34 Å) and 4 La (3 at 3.37 and 1 at 3.67 Å). Ir1 has 6 Ir at 2.72 Å and 6 La at 3.15 Å [icosahedron]. Ir2 has 9 Ir (3 at 2.58, 3 at 2.63 and 3 at 3.07 Å) and 3 La at 3.07 Å. Ir3 has 7 Ir at 2.58 to 2.72 Å and 5 La (2 at 3.08, 1 at 3.34 and 2 at 3.39 Å) [icosahedron].", "Formation energy: −0.489 eV per atom, from double hcp La (space group P6_3/mmc) and fcc Ir (space group Fm-3m).", "Magnetism: no moments. No lower state came from starting with parallel or opposed spins.", "Band gap (LDA): none, so it is a metal. The density of states at the Fermi level, averaged over about 0.1 eV, is 0.91 per eV per atom."]}, "run_times": {"this_calculation": ["LDA single point, 18 runs (12 atoms): from 6 s (49 k-points, spin-polarised) to 34 s (196 k-points, spin-polarised, light settings) on 4 vCPUs (AMD EPYC), summing to 4.1 min.", "LDA single point, 3 runs (12 atoms, 196 k-points, spin-polarised, light settings): 11 to 16 s each on 16 vCPUs (Intel Xeon), summing to 42 s.", "LDA relaxation (12 atoms, 196 k-points, 5 steps): 13 s on 4 vCPUs (AMD EPYC).", "LDA single point with band energies (12 atoms, 256 k-points, bands at 150 k-points): 39 s on 16 vCPUs (Intel Xeon).", "Together these used 39 vCPU-minutes."]}}